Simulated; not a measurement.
{"formula": "HfGe", "space_group": "Pnma", "property": "optical response and colour of a metal", "method": {"name": "r²SCAN", "program": "dft", "known_error": "In our tests on 21 metals, its reflectance near 633 nm missed the measured one by 4 percentage points in the median, but by 19 to 28 in copper, TiN and AuAl₂, and in an earlier test by 38 in VN."}, "notes": ["The spectrum is that of independent particles, without local fields or spin–orbit coupling. The free electrons' damping isn't calculated, but taken as 0.1 eV. The transitions between bands are smeared by 0.1 eV, and their lifetimes, which would smooth peaks and dips, are left out.", "A reflectance is a flat surface's at normal incidence, and the colour is that of its mirror reflection in daylight. They and ε are means over polarisations. The film is free-standing and has that mean ε, and the sunlight is AM1.5G. The sphere is far smaller than the wavelength, and a value for a range is a mean over photon energy.", "The lowest plasmon is taken as the first energy at which ε₁ rises through zero with an ε₂ under 2, or under 5 if that zero is sharp. The strongest peak of energy loss can lie far higher. Over 8 eV ε₁ often grazes zero, so the plasmon can be many eV wide, and another zero could have counted. Its energy hasn't been tested against measurement."], "structure": {"cell": {"a": 6.962, "b": 3.914, "c": 5.33}, "sites": [["Hf", "4c", 0.1776, 0.25, 0.1346], ["Ge", "4c", 0.0484, 0.25, 0.6567]], "relaxed_in": "r²SCAN", "starting_structure": "a calculated one, made by putting other elements into a structure from the Materials Project or the Crystallography Open Database and relaxing it with the learned potential PET-OMat"}, "values": {"unscreened_plasma_energy_of_free_electrons_eV": 2.66, "least_unscreened_plasma_energy_over_polarisations_eV": 2.53, "polarisation_of_plasmon_and_onset": "none, as they are those of the mean ε", "lowest_plasmon_eV": 18.79, "interband_onset_eV": null, "reflectance_percent": {"450 nm": 45, "550 nm": 49, "633 nm": 51, "650 nm": 52}, "permittivity_at_633_nm": {"ε1": 2.4, "ε2": 20}, "interband_ε2": {"0.5 eV": 76, "0.75 eV": 56, "1 eV": 36, "1.25 eV": 31, "1.5 eV": 26, "2 eV": 19, "3 eV": 14, "5 eV": 13}, "colour_CIELAB": {"L*": 76, "a*": 1, "b*": 4, "C*": 4}, "sunlight_absorbed_by_an_opaque_piece_percent": 45, "daylight_through_a_10_nm_film_percent": 25, "width_of_hyperbolic_range_eV": 0.0, "absorption_of_a_small_sphere_in_water_um2_per_um3": {"400 to 700 nm": 14, "700 to 1350 nm": 5.0}, "mean_interband_ε2_from_800_to_2500_nm": 42}, "ground_state": {"method": "r²SCAN", "program": "dft", "energy_above_hull_meV_per_atom": 2, "magnetic_order": "none"}, "notes_on_the_results": {"notes": ["The free electrons' plasma energy is 2.66 eV (2.5 along a, 2.8 along b and 2.7 along c). The mean ε₁ first rises through zero at 0.30 eV, but with an ε₂ of 117 that is too damped to count as a plasmon. The lowest zero that is sharp, or has little loss, is the plasmon at 18.79 eV.", "The mean ε₂ of the transitions between bands is already over 1 at 0.3 eV, the lowest energy that is looked at, so no onset is given. A clear window, in which it stays under 1 just above the plasmon, is looked for only where the plasmon lies under 5 eV.", "At 633 nm, depending on the polarisation, it reflects 53% along a, 48% along b and 54% along c, a contrast of 6 points.", "The absorption of a small sphere of it in water has no strong, clear peak between 0.5 and 5 eV, but rises to 40 μm² per μm³ by 5 eV. The sphere's plasmon needs ε₁ near −3.5 and a small ε₂.", "From 4.33 eV to 5.33 eV, ε₁ is negative for one polarisation and positive for another, and that is the widest of several such stretches. But to count as hyperbolic it has to be larger in size than ε₂ in both, and no such range is 0.05 eV wide. Within that stretch it comes nearest at 4.94 eV, where ε is −1.1 + 12i along a, −0.62 + 12i along b and 1.2 + 13i along c."]}, "run_times": {"this_property": ["r²SCAN single point with independent-particle optics (8 atoms, 420 k-points, 63 empty bands): 36 min on 4 vCPUs (AMD EPYC)."]}}